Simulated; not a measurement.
{"subject": "Diffusion of one Mn adatom on bare Si(100), with buckled dimers (p(2×2))", "series": ["Adatoms on bare Si(100), with buckled dimers (p(2×2)), in which the adatom changes", "Mn adatoms on bare faces of compounds and semiconductors, in which the substrate changes"], "substrate": "The cell has H₁₆Si₅₆ and one adatom, in 10.87 × 10.87 Å at 90°, and is 24.7 Å high. The slab was cut from the bulk crystal, with 7 atomic layers and an H-capped back. The lowest 2 layers and their H are held. Its lattice constants are r²SCAN+rVV10's. The p(2×2) buckling stands in for the real face's closely related c(4×2). The clean slab was relaxed in each semilocal method, also from one random shake, which found nothing lower by over 0.02 eV.", "method": {"r²SCAN+rVV10": "Plane-wave PAW in the DFT code, with a cutoff of 510 eV (the middle of a smooth one), 2 × 2 k-points shifted off Γ, Gaussian smearing of 0.01 eV extrapolated to zero, and a dipole correction. Spin is collinear, with a free moment. Each site and saddle is converged to 0.03 eV/Å on DFT's own forces, and each saddle's DFT curvature along its path is negative or nearly zero, unless a doubt says otherwise. Forces had an SCF tolerance of 1e-6 eV an atom, which is looser than the default. Each energy had the default, and the program's search for lower electronic states.", "rev-vdW-DF2": "Converged in the same way in the same cell, with a cutoff of 510 eV. r²SCAN+rVV10's points didn't give its barriers, so it had a search of its own, from those paths.", "PBEsol": "Converged in the same way in the same cell, with a cutoff of 510 eV. r²SCAN+rVV10's points didn't give its barriers, so it had a search of its own, from those paths.", "HSE06+D3(BJ)": "Single points on r²SCAN+rVV10's structures, at 510 eV, with the search for lower electronic states. D3 has its published weights, under which its coefficients can jump along a path, so the barriers are HSE06's without it. Only each route's highest saddle was repeated.", "search": "The learned potential PET-OMat-S v1.0.0, corrected to this case's 335 r²SCAN+rVV10 points, proposed the structures. From 17 unlike places it found 14 sites and traced 76 paths between sites. Exchange with the surface's atoms isn't covered. Every energy here is DFT's, but which sites a saddle joins, and the stability of each point in other directions, rest on that corrected potential. One more round let routes stop at minima beneath the surface that lie above the lowest site, and gave no clearly lower route on the corrected potential.", "left_out": "The energies have no zero-point or thermal part, and no spin–orbit coupling. The cell is neutral, and the surface has no defects but those named."}, "known_errors": ["Against 87 measured barriers on flat faces, mostly of metals, r²SCAN+rVV10's median error is 26% (0.08 eV), more often too high than too low, which misses our mark of 20%. Between cases that share an adatom or a substrate and differ by over 0.1 eV, it has the right order in 169 of 186 pairs, with a mean error of 47% of the mean difference. The measurements have errors too, and those of different laboratories sometimes differ severalfold. Only 9 of them aren't on metals (Ge(001), Si(001), TiO2(110), graphene), and there the median error is 31% (0.09 eV), or 26% in PBEsol.", "Against 26 measured adsorption energies of metal atoms, nearly all on metals, r²SCAN+rVV10's median error is 26% (0.53 eV; always guessing the measured median gives 15%), and it binds too strongly in 21. That misses our mark of 10%.", "A harder search from other starts, begun on another potential, was made for 19 random cases of this sort (4 slower ones, on the less symmetric faces above all, had not ended, and may do worse). It changed 1 of 18 barriers by over 0.03 eV (+0.12 eV), and 3 more had a value in only one of the searches. Rearranged structures are only met by chance, and it met one over 0.1 eV below the usual search's lowest in 4 of those cases. In one its lowest site was 0.1 eV (3%) lower.", "Thicker or wider slabs of this sort weren't tried with an adatom."], "meanings": "An adsorption energy is from the clean slab and the free atom, and is negative where the atom binds. A barrier for hopping is the highest saddle on the lowest route that was found from the adatom's lowest site to a copy of it, less that site's energy. A structure counts as rearranged, and not as a site, if an atom of the slab has left its place, or if the adatom lies over 2 Å below where it would touch the slab from above (by covalent radii).", "doubts": ["Some of these results are doubtful; see the notes after them."], "energies_eV": {"barrier for hopping, in the easiest direction": {"r²SCAN+rVV10": 0.384, "rev-vdW-DF2": 0.459, "PBEsol": 0.788, "HSE06": 0.372}, "barrier for hopping, in any other direction": {"r²SCAN+rVV10": 0.385, "rev-vdW-DF2": 0.462, "PBEsol": 0.842, "HSE06": 0.388}, "adsorption energy": {"r²SCAN+rVV10": -3.006, "rev-vdW-DF2": -2.834, "PBEsol": -3.614, "HSE06+D3(BJ)": -2.295}}, "agreement_between_methods": ["The barrier for hopping spans 0.416 eV among these 4 methods, or 83% of their mean size.", "The adsorption energy spans 1.319 eV among these 4 methods, or 45% of their mean size.", "In r²SCAN+rVV10 and HSE06 the saddle that is given here for another direction is the lower one, so there it gives the easiest direction's barrier.", "They agree on the sign of each energy that more than one of them gives."], "routes_in_r²SCAN+rVV10": {"barrier for hopping, in the easiest direction": "The route runs along the dimer rows. On the corrected potential the route has 22 moves, of 0.1, 1.7, 0.1, 2.6, 0.5, 0.2, 0.6, 2.6, 0.1, 1.7, 0.1, 0.1, 1.7, 0.1, 2.6, 0.5, 0.2, 0.6, 2.6, 0.1, 1.7 and 0.1 Å, and advances by (-5.4, -5.4) Å. A move of under 0.3 Å is the surface's own rearrangement, such as a dimer's flip.", "barrier for hopping, in any other direction": "The route runs across the dimer rows. On the corrected potential the route has 10 moves, of 0.1, 1.7, 0.1, 0.3, 2.4, 2.4, 0.3, 0.1, 1.7 and 0.1 Å, and advances by (-5.4, 5.4) Å. A move of under 0.3 Å is the surface's own rearrangement, such as a dimer's flip."}, "sites_and_saddles_in_r²SCAN+rVV10": {"lowest site": {"nearest_neighbours_A": "2 Si at 2.47, 1 Si at 2.56, 1 Si at 2.57", "height_over_the_clean_slab's_outermost_atom_A": 0.85, "most_displaced_atom_of_the_slab": "Si, by 0.33 Å", "adatom's_Bader_charge_e": 0.73, "adatom's_Hirshfeld_moment_muB": 4.16, "cell's_moment_muB": 3.0, "highest_filled_and_lowest_empty_level_at_the_sampled_k_points_from_the_vacuum_eV": {"r²SCAN+rVV10": [-4.8, -4.51], "HSE06+D3(BJ)": [-4.91, -4.31]}, "atoms_around_the_adatom_A": "Mn 0.00 0.00 0.00; Si 2.20 0.44 -1.03; Si -2.21 -0.43 -1.03; Si -0.54 -2.14 -1.31; Si 0.54 2.14 -1.31; Si 1.29 -1.23 -2.45; Si -1.30 1.24 -2.45; Si 0.00 0.00 -3.94"}, "saddle of the hop in the easiest direction": {"energy_over_the_lowest_site_eV": 0.385, "nearest_neighbours_A": "1 Si at 2.57, 1 Si at 2.62, 2 Si at 2.84, 1 Si at 2.93", "height_over_the_clean_slab's_outermost_atom_A": 0.08, "most_displaced_atom_of_the_slab": "Si, by 0.84 Å", "adatom's_Hirshfeld_moment_muB": 4.51, "cell's_moment_muB": 5.0, "highest_filled_and_lowest_empty_level_at_the_sampled_k_points_from_the_vacuum_eV": {"r²SCAN+rVV10": [-4.91, -4.45], "HSE06+D3(BJ)": [-5.02, -4.26]}, "adatom's_rough_share_of_the_motion_along_the_path": 0.79, "atoms_around_the_adatom_A": "Mn 0.00 0.00 0.00; Si 2.47 -0.65 -0.26; Si 0.90 -1.76 -1.72; Si -2.03 1.16 -1.61; Si -0.86 2.70 -0.18; Si -0.56 -0.26 -2.87; Si -0.12 -3.23 -0.14; Si -3.62 0.13 -0.15; Si 3.54 1.01 -1.55"}, "saddle of the hop in another direction": {"energy_over_the_lowest_site_eV": 0.384, "nearest_neighbours_A": "1 Si at 2.57, 1 Si at 2.62, 1 Si at 2.88, 1 Si at 2.92, 1 Si at 2.98", "height_over_the_clean_slab's_outermost_atom_A": 0.13, "most_displaced_atom_of_the_slab": "Si, by 0.88 Å", "adatom's_Hirshfeld_moment_muB": 4.54, "cell's_moment_muB": 5.0, "highest_filled_and_lowest_empty_level_at_the_sampled_k_points_from_the_vacuum_eV": {"r²SCAN+rVV10": [-4.92, -4.44], "HSE06+D3(BJ)": [-5.04, -4.24]}, "adatom's_rough_share_of_the_motion_along_the_path": 0.8, "atoms_around_the_adatom_A": "Mn 0.00 0.00 0.00; Si 0.57 -2.49 -0.32; Si 1.67 -0.93 -1.80; Si -1.25 2.00 -1.66; Si -2.78 0.83 -0.23; Si 0.18 0.54 -2.92; Si 3.12 0.10 -0.21; Si -0.21 3.59 -0.21; Si -1.10 -3.56 -1.60"}, "other site 1": {"energy_over_the_lowest_site_eV": 0.031, "nearest_neighbours_A": "2 Si at 2.51, 1 Si at 2.54, 1 Si at 2.55", "height_over_the_clean_slab's_outermost_atom_A": 0.87, "most_displaced_atom_of_the_slab": "Si, by 0.63 Å", "adatom's_Bader_charge_e": 0.72, "adatom's_Hirshfeld_moment_muB": 4.19, "cell's_moment_muB": 3.0, "highest_filled_and_lowest_empty_level_at_the_sampled_k_points_from_the_vacuum_eV": {"r²SCAN+rVV10": [-4.83, -4.36]}, "atoms_around_the_adatom_A": "Mn 0.00 0.00 0.00; Si 0.44 2.23 -1.06; Si -0.43 -2.23 -1.06; Si -2.10 -0.55 -1.33; Si 2.11 0.55 -1.33; Si -1.23 1.30 -2.46; Si 1.24 -1.31 -2.46; Si 0.01 0.00 -3.95"}, "other site 2": {"energy_over_the_lowest_site_eV": 0.045, "nearest_neighbours_A": "1 Si at 2.43, 1 Si at 2.45, 1 Si at 2.75", "height_over_the_clean_slab's_outermost_atom_A": 1.14, "most_displaced_atom_of_the_slab": "Si, by 0.60 Å", "adatom's_Bader_charge_e": 0.64, "adatom's_Hirshfeld_moment_muB": 4.8, "cell's_moment_muB": 5.0, "highest_filled_and_lowest_empty_level_at_the_sampled_k_points_from_the_vacuum_eV": {"r²SCAN+rVV10": [-4.71, -4.12]}, "atoms_around_the_adatom_A": "Mn 0.00 0.00 0.00; Si 1.80 0.88 -1.38; Si -0.86 -1.86 -1.34; Si 0.09 -0.14 -2.74; Si 3.47 -0.84 -1.47; Si 0.80 -3.59 -1.50"}}, "in_the_other_searches": {"rev-vdW-DF2": {"lowest site": {"nearest_neighbours_A": "1 Si at 2.30, 1 Si at 2.31, 2 Si at 2.36, 2 Si at 2.37", "size_of_the_adatom's_moment_muB": 2.55}, "saddle of the easiest hop": {"nearest_neighbours_A": "1 Si at 2.45, 1 Si at 2.51", "size_of_the_adatom's_moment_muB": 4.31}}, "PBEsol": {"lowest site": {"nearest_neighbours_A": "2 Si at 2.29, 2 Si at 2.31, 2 Si at 2.33, 1 Si at 2.66", "size_of_the_adatom's_moment_muB": 2.19}, "saddle of the easiest hop": {"nearest_neighbours_A": "1 Si at 2.43, 1 Si at 2.45, 1 Si at 2.80, 1 Si at 2.81, 1 Si at 2.91", "size_of_the_adatom's_moment_muB": 4.15}}}, "clean_surface": {"band_edges_on_a_Γ_centred_2x2_mesh_from_the_vacuum_eV": {"r²SCAN+rVV10": [-5.36, -4.98], "HSE06+D3(BJ)": [-5.52, -4.79]}, "the_same_at_the_k_points_of_the_adatom's_runs,_which_can_miss_the_edges": {"r²SCAN+rVV10": [-5.35, -4.9], "HSE06+D3(BJ)": [-5.51, -4.7]}}, "free_atom": {"moment_muB": {"r²SCAN+rVV10": 5.0, "rev-vdW-DF2": 5.0, "PBEsol": 5.0, "HSE06+D3(BJ)": 5.0}}, "notes_on_the_results": {"doubts": ["The search in r²SCAN+rVV10 ended with a site or path that DFT hadn't converged and that might change a barrier.", "The search met a structure in which the atom has gone beneath the surface, or displaced or reacted with its atoms, and which is 1.49 eV lower in PBEsol. So any barriers are those of a metastable adatom, and the barrier to that structure, which wasn't calculated, may be lower.", "In PBEsol a path between sites that is lower than the hop leads down into a rearranged structure, on the corrected potential. It wasn't counted as a hop, so the atom may well sink or react before it hops, and no rates are given.", "At the saddle of the hop in the easiest direction an atom far from the adatom has moved by 0.8 Å, so its energy probably depends on the cell's size.", "At the saddle of the hop in another direction an atom far from the adatom has moved by 0.8 Å, so its energy probably depends on the cell's size.", "For the other site 1, the program warned in r²SCAN+rVV10 that it couldn't confirm the electronic state as the lowest.", "For the lowest site, saddle of the hop in the easiest direction, saddle of the hop in another direction and clean slab, the program warned in HSE06+D3(BJ) that D3's coefficients switch near this geometry, which affects the adsorption energy.", "In r²SCAN+rVV10, rev-vdW-DF2, PBEsol and HSE06+D3(BJ) the spin differs between a site and its saddle. The barrier assumes that it changes freely, and a crossing of the two states elsewhere on the path could lie higher.", "In r²SCAN+rVV10, rev-vdW-DF2 and HSE06+D3(BJ) the spin differs between a site and its saddle. The barrier assumes that it changes freely, and a crossing of the two states elsewhere on the path could lie higher.", "The methods give the adatom unlike spins at its lowest site, with 4.2 μB in r²SCAN+rVV10, 2.5 μB in rev-vdW-DF2, 2.2 μB in PBEsol and 4.3 μB in HSE06+D3(BJ)."]}, "run_times": ["r²SCAN+rVV10 relaxation of a clean slab (72 atoms): 61 s on 16 vCPUs (AMD EPYC).", "search for sites and paths on the learned potential PET-OMat-S v1.0.0 (73 atoms): 1,223 s on 8 vCPUs (AMD EPYC).", "r²SCAN+rVV10 single points that steer the search in the DFT code, 61 runs (73 atoms): 52 to 364 s each on 16 vCPUs (AMD EPYC, AMD EPYC 9755, Intel Xeon, Intel Xeon 6975P-C, Intel Xeon Platinum 8488C).", "search for sites and paths on the learned potential PET-OMat-S v1.0.0, corrected to the DFT points so far, 44 runs (73 atoms): 788 to 4,902 s each on 16 vCPUs (AMD EPYC, Intel Xeon).", "r²SCAN+rVV10 points that settle a minimum, and its search for lower states, in the DFT code, 8 runs (73 atoms): 200 to 1,176 s each on 16 vCPUs (AMD EPYC, Intel Xeon).", "r²SCAN+rVV10 points that settle a saddle, and its search for lower states, in the DFT code, 27 runs (73 atoms): 143 to 1,592 s each on 16 vCPUs (AMD EPYC, AMD EPYC 9755, Intel Xeon, Intel Xeon 6975P-C, Intel Xeon Platinum 8488C).", "r²SCAN+rVV10 single point of a clean slab, with the search for lower states, in the DFT code (72 atoms): 67 s on 16 vCPUs (AMD EPYC).", "r²SCAN+rVV10 states of a free atom in the DFT code (1 atoms): 39 s on 8 vCPUs (AMD EPYC).", "r²SCAN+rVV10 single point of a clean slab, for its band edges, in the DFT code (72 atoms): 7 s on one H100.", "r²SCAN+rVV10 single points for the adatom's vibrations in the DFT code, 3 runs (73 atoms): 179 to 295 s each on 16 vCPUs (AMD EPYC 9755, Intel Xeon).", "rev-vdW-DF2 relaxation of a clean slab, 2 runs (72 atoms): 26 to 85 s each on 16 vCPUs (AMD EPYC).", "rev-vdW-DF2 single point of a clean slab, with the search for lower states, in the DFT code (72 atoms): 47 s on 16 vCPUs (AMD EPYC).", "rev-vdW-DF2 states of a free atom in the DFT code (1 atoms): 78 s on 8 vCPUs (Intel Xeon).", "rev-vdW-DF2 points that settle a saddle, and its search for lower states, in the DFT code, 34 runs (73 atoms): 108 to 3,513 s each on 16 vCPUs (AMD EPYC, AMD EPYC 9755, Intel Xeon, Intel Xeon 6975P-C, Intel Xeon Platinum 8488C).", "rev-vdW-DF2 points that settle a minimum, and its search for lower states, in the DFT code, 8 runs (73 atoms): 94 to 1,249 s each on 16 vCPUs (AMD EPYC, AMD EPYC 9755, Intel Xeon).", "rev-vdW-DF2 single points that steer the search in the DFT code, 69 runs (73 atoms): 47 to 494 s each on 16 vCPUs (AMD EPYC, AMD EPYC 9755, Intel Xeon, Intel Xeon 6975P-C, Intel Xeon Platinum 8259CL).", "PBEsol relaxation of a clean slab, 2 runs (72 atoms): 13 to 61 s each on 16 vCPUs (AMD EPYC).", "PBEsol single point of a clean slab, with the search for lower states, in the DFT code (72 atoms): 36 s on 16 vCPUs (AMD EPYC).", "PBEsol states of a free atom in the DFT code (1 atoms): 24 s on 8 vCPUs (Intel Xeon).", "PBEsol points that settle a saddle, and its search for lower states, in the DFT code, 30 runs (73 atoms): 68 to 510 s each on 16 vCPUs (AMD EPYC, AMD EPYC 9755, Intel Xeon, Intel Xeon 6975P-C).", "PBEsol points that settle a minimum, and its search for lower states, in the DFT code, 13 runs (73 atoms): 93 to 505 s each on 16 vCPUs (AMD EPYC, AMD EPYC 9755, Intel Xeon, Intel Xeon 6975P-C).", "PBEsol single points that steer the search in the DFT code, 72 runs (73 atoms): 28 to 206 s each on 16 vCPUs (AMD EPYC, AMD EPYC 9755, Intel Xeon, Intel Xeon 6975P-C, Intel Xeon Platinum 8488C).", "HSE06+D3(BJ) single point of a clean slab, with the search for lower states, in the DFT code (72 atoms): 26 s on one H100.", "HSE06+D3(BJ) states of a free atom in the DFT code (1 atoms): 58 s on 8 vCPUs (Intel Xeon).", "HSE06+D3(BJ) single point of a clean slab, for its band edges, in the DFT code (72 atoms): 10 s on one H100.", "HSE06+D3(BJ) single points, with the search for lower states, in the DFT code (73 atoms): 70 s on one H100."]}